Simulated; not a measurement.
{"formula": "CoAl2Se4", "space_group": "R-3m", "property": "electric field gradients and quadrupole couplings", "method": {"name": "r²SCAN+rVV10", "program": "our DFT code", "known_error": "In our tests on 74 crystals, none a known magnet or with a U, 83 quadrupole couplings lay typically 10% from the measured ones, but small ones can be far off, and in four salts with nearly degenerate d orbitals Fe's Mössbauer splittings were mostly 1.6 to 3 times too large."}, "notes": ["The gradients are for atoms at rest. Vzz is the tensor's principal value of largest size. A coupling is the size of eQVzz/h, for the isotope's tabulated quadrupole moment Q (Stone, IAEA, INDC(NDS)-0833, 2021). A site's number counts its element's sites in the structure's order.", "The gradients are those of the magnetic state, whose order, uneven filling of the orbitals or slight distortion can give a site a gradient or an asymmetry that the structure's symmetry forbids. Where it makes a site's atoms differ, the largest is given. An NQR line leaves out the hyperfine field of that order, which would split it.", "The remaining notes are on the crystal's structure and ground state.", "Without a U, the gap in r²SCAN+rVV10 of a compound with moments on an open d shell can be several times too narrow.", "r²SCAN+rVV10 can choose the wrong magnetic order, or give one to a crystal that really has none.", "r²SCAN puts the magnetic metals Cr, Fe and Co too low in energy beside many of their compounds, so this crystal's energy above the hull may be too high."], "caution": "The crystal's structure or ground state is in some doubt; see the notes after the results.", "structure": {"cell": {"a": 3.796, "c": 38.435}, "sites": [["Co", "3a", 0, 0, 0], ["Al", "6c", 0, 0, 0.2388], ["Se", "6c", 0, 0, 0.1229], ["Se", "6c", 0, 0, 0.2989]], "relaxed_in": "r²SCAN+rVV10", "starting_structure": "a calculated one from the Alexandria database"}, "values": {"sites": {"Co": {"Vzz_1e21_V_per_m2": 9.28, "asymmetry": 0.43, "isotope": "59Co", "quadrupole_coupling_size_MHz": 94.2, "highest_NQR_line_MHz": 19.8}, "Al": {"Vzz_1e21_V_per_m2": -2.3, "asymmetry": 0.01, "Vzz_axis": "along c (towards a neighbouring Se)", "isotope": "27Al", "quadrupole_coupling_size_MHz": 8.15, "highest_NQR_line_MHz": 2.45}, "Se1": {"Vzz_1e21_V_per_m2": -11.5, "asymmetry": 0.04}, "Se2": {"Vzz_1e21_V_per_m2": 14.9, "asymmetry": 0.1}}}, "ground_state": {"method": "r²SCAN+rVV10", "program": "our DFT code", "energy_above_hull_meV_per_atom": 42, "magnetic_order": "antiferromagnetic", "kind_of_order_is_decided_in_this_method": false}, "repeats": [{"of": "a calculation of field gradients", "report": ["Electric field gradients at Al, by VASP in r²SCAN+rVV10, for the crystal at rest. Vzz is the tensor's principal value of largest size, in 10²¹ V/m², and η its asymmetry. C_Q is the size of eQVzz/h, for ²⁷Al, which has spin 5/2 and Q = +146.6 mb. Every atom is held where it was in our DFT code's calculation of the field gradients.", "Al: Vzz = −2.36 along c (towards a neighbouring Se) and η = 0.01, so ²⁷Al has C_Q = 8.35 MHz and its highest NQR line at 2.50 MHz.", "Among this site's atoms, Vzz lies along 2 different directions.", "Vzz at other sites: Co +8.66, Se1 −11.4, Se2 +14.5.", "In our tests in r²SCAN, gradients of over 10²¹ V/m² differed between the two codes by 2.5% in the median, and by 14% or more at one site in ten.", "The number of sites follows from the structure, which the repeat holds, so it isn't checked."]}], "notes_on_the_results": {"notes": ["Among the atoms of Al, Vzz lies along 2 different directions.", "By Löwdin's projections, Al's p orbital along the axis of Vzz holds 0.59 electrons, and the two across it 0.53 each on average. These counts move charge from anions to cations, so they compare only between sites with like neighbours, and to about 0.03 electron. In our tests an imbalance of under 0.2 electron followed the gradient poorly.", "The remaining notes are on the crystal's structure and ground state.", "The magnetic order is undecided, since the states that were compared may fill their orbitals differently.", "In its magnetic order, a distortion strains the crystal by up to 0.5% and shifts atoms by up to 0.02 Å, which is averaged out in the structure that is given."]}, "run_times": {"this_property": ["Our DFT code, r²SCAN+rVV10 single point with electric field gradients (28 atoms, 75 k-points, spin-polarised): 75 s on 16 vCPUs (AMD EPYC).", "Our DFT code, r²SCAN+rVV10 single point (28 atoms, 75 k-points, spin-polarised): 98 s on 16 vCPUs (AMD EPYC).", "Together these used 46 vCPU-minutes."]}}